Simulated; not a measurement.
{"formula": "Cr(SO4)2Br", "space_group": "C2/m", "property": "magnetic ground state among collinear orders", "method": {"name": "r²SCAN+U+rVV10 (U = 1 eV on Cr)", "program": "dft", "known_error": "On oxides and halides with a U in our tests, it told rightly whether a magnet has a net moment or is an antiferromagnet in 158 of 184, missed measured ordered moments by 0.3 μB on average, and gave an order to 10 of 11 that really have none. Its competing phases and elements may have used any of our builds. Put on one zero, their energies agreed within 0.13 meV per atom in nine of ten, but about one magnetic run in fifty ended in another state."}, "notes": ["The moments are spins alone, and a site's is that within a sphere whose radius is about 0.4 of its atom's shortest bond.", "A label such as O2 counts that element's sites, in the structure's order."], "caution": "Some of these results are doubtful; see the notes after them.", "values": {"magnetic_order": "antiferromagnetic", "kind_of_order_is_decided_in_this_method": true, "net_moment_μB_per_formula_unit": 0.0, "site_moments_μB": {"Cr": [2.23, -2.23], "Br": [1.05, -1.05], "O2": [0.13, -0.13], "O3": [0.03, -0.03]}, "list_of_orders": [{"order": "the ground state's order (spins opposed in all of the Cr–Cr pairs at 4.74 Å and all at 8.55 Å)", "energy_meV_per_magnetic_atom": -15.5}, {"order": "parallel spins", "energy_meV_per_magnetic_atom": 0}, {"order": "spins opposed in half of the Cr–Cr pairs at 4.74 Å and half at 8.55 Å", "energy_meV_per_magnetic_atom": 102}, {"order": "spins opposed in all of the Cr–Cr pairs at 4.74 Å and none at 8.55 Å", "energy_meV_per_magnetic_atom": 323}]}, "structure": {"cell": {"a": 7.997, "b": 5.08, "c": 9.331, "beta": 119.21}, "sites": [["Cr", "2a", 0, 0, 0], ["S", "4i", 0.4617, 0, 0.1849], ["Br", "2c", 0, 0, 0.5], ["O", "4i", 0.2643, 0, 0.0446], ["O", "4i", 0.4735, 0, 0.3445], ["O", "8j", 0.0636, 0.2647, 0.1688]], "relaxed_in": "r²SCAN+U+rVV10 (U = 1 eV on Cr)", "starting_structure": "a calculated one from the Alexandria database"}, "ground_state": {"method": "r²SCAN+U+rVV10", "program": "dft", "energy_above_hull_meV_per_atom": 124}, "notes_on_the_results": {"notes": ["By their coarse meshes of k-points, the list's energies can be several meV off.", "The crystal's relaxation moved far from the starting structure.", "Another structure of this formula, one from Alexandria in space group P-1, lies 113 meV per atom below the crystal.", "Spins are opposed in all of the Cr–Cr pairs at 4.74 Å and in none at 5.08 Å. The spins form alternating (1 0 −1) layers, 3.7 Å apart.", "This is the lowest state found from ten collinear starts. The list's distances and energies, per Cr, are from rougher runs with fewer k-points, on the structure relaxed from parallel spins. With the two compared states relaxed and with the full k-points, this state lies 17.9 meV per Cr below parallel spins. The list leaves out further states, from +326 up.", "The electrons with a U may settle in several states, and this is the lowest that a search found in this cell.", "The ground state's Fermi level lies about 0.4 eV below a gap of about 0.4 eV, with 2 holes between them for every 24 atoms.", "The crystal comes out as a metal with its U, which suits insulators: a U favours moments, and an order of charges or orbitals that would open a gap can be missed."]}}